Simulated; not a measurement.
{"formula": "Pd4Au", "space_group": "Immm", "property": "optical response and colour of a metal", "method": {"name": "r²SCAN", "program": "dft", "known_error": "In our tests on 21 metals, its reflectance near 633 nm missed the measured one by 4 percentage points in the median, but by 19 to 28 in copper, TiN and AuAl₂, and in an earlier test by 38 in VN."}, "notes": ["The spectrum is that of independent particles, without local fields or spin–orbit coupling. The free electrons' damping isn't calculated, but taken as 0.1 eV. The transitions between bands are smeared by 0.1 eV, and their lifetimes, which would smooth peaks and dips, are left out.", "A reflectance is a flat surface's at normal incidence, and the colour is that of its mirror reflection in daylight. They and ε are means over polarisations. The film is free-standing and has that mean ε, and the sunlight is AM1.5G. The sphere is far smaller than the wavelength, and a value for a range is a mean over photon energy.", "r²SCAN puts the filled d bands of Au too high, so any transitions from them begin too low, in a true metal by some tenths of an eV. These are the figures of the magnetic order that is given, and can change much with that order. The plasma energy and colour can be far off if the moments are false.", "The lowest plasmon is taken as the first energy at which ε₁ rises through zero with an ε₂ under 2, or under 5 if that zero is sharp."], "caution": "The crystal's structure or ground state is in some doubt; see the notes after the results.", "structure": {"cell": {"a": 2.804, "b": 3.929, "c": 14.032}, "sites": [["Pd", "4i", 0, 0, 0.2016], ["Pd", "4i", 0, 0, 0.3973], ["Au", "2a", 0, 0, 0]], "relaxed_in": "r²SCAN", "starting_structure": "a calculated one from the Alexandria database"}, "values": {"unscreened_plasma_energy_of_free_electrons_eV": 5.56, "least_unscreened_plasma_energy_over_polarisations_eV": 5.27, "polarisation_of_plasmon_and_onset": "along a", "lowest_plasmon_eV": null, "interband_onset_eV": null, "reflectance_percent": {"450 nm": 63, "550 nm": 67, "633 nm": 70, "650 nm": 71}, "permittivity_at_633_nm": {"ε1": -14, "ε2": 18}, "interband_ε2": {"0.5 eV": 104, "0.75 eV": 55, "1 eV": 40, "1.25 eV": 32, "1.5 eV": 26, "2 eV": 17, "3 eV": 9.5, "5 eV": 4.8}, "plasmonic_quality_−ε1/ε2_at_633_nm": 0.79, "colour_CIELAB": {"L*": 85, "a*": 1, "b*": 4, "C*": 4}, "sunlight_absorbed_by_an_opaque_piece_percent": 27, "daylight_through_a_10_nm_film_percent": 25, "width_of_hyperbolic_range_eV": 0.0, "absorption_of_a_small_sphere_in_water_um2_per_um3": {"400 to 700 nm": 18, "700 to 1350 nm": 3.3}, "mean_interband_ε2_from_800_to_2500_nm": 45}, "ground_state": {"method": "r²SCAN", "program": "dft", "energy_above_hull_meV_per_atom": 13, "magnetic_order": "ferromagnetic", "kind_of_order_is_decided_in_this_method": false}, "notes_on_the_results": {"notes": ["The free electrons' plasma energy is 5.56 eV (5.9 along a, 5.4 along b and 5.3 along c). The plasmon is given for light polarised along a, where the crystal conducts best. That polarisation's ε₁ first rises through zero at 7.55 eV, but with an ε₂ of 2.3 that is too damped to count as a plasmon. With such a loss a zero counts only if its width is under a fifth of its energy, and this one's width is 6.06 eV. That polarisation has no plasmon up to 24 eV.", "For light polarised along a, the ε₂ of the transitions between bands is already over 1 at 0.3 eV, the lowest energy that is looked at, so no onset is given.", "The absorption of a small sphere of it in water has no strong, clear peak between 0.5 and 5 eV, but rises to 103 μm² per μm³ by 5 eV. The sphere's plasmon needs ε₁ near −3.5 and a small ε₂.", "From 7.27 eV to 7.54 eV, ε₁ is negative for one polarisation and positive for another. But to count as hyperbolic it has to be larger in size than ε₂ in both, and no such range is 0.05 eV wide. Within that stretch it comes nearest at 7.39 eV, where ε is −0.14 + 2.4i along a, −0.04 + 2.4i along b and 0.14 + 2.3i along c.", "The remaining notes are on the crystal's structure and ground state.", "The magnetic order is undecided, since the lowest states are too close to rank with confidence. DFT often gives a metal weak moments that the real one lacks, so this one's may not be real."]}, "run_times": {"this_property": ["r²SCAN single point with independent-particle optics (5 atoms, 1,200 k-points, 45 empty bands, spin-polarised): 20 min on 16 vCPUs (AMD EPYC)."]}}